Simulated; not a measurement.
{"formula": "KPbMnCl6", "space_group": "C2/c", "property": "Bader charges", "method": {"name": "r²SCAN+U+rVV10 (U = 1.7 eV on Mn), with Bader's analysis of the density", "program": "our DFT code", "known_error": "In our tests on over 100 crystals, our DFT code's and VASP's mean charges of an element differed by 0.01 e in the median, and by about 0.3 e at most, in perchlorates, where our DFT code's match a calculation with all the electrons."}, "notes": ["Sites are numbered by element in the order of the structure's list, and are given only where an element's atoms differ by 0.05 e or more.", "A Bader charge is not an oxidation state: in a salt it's usually smaller, and in an alloy it also counts how the atoms share the space.", "Our own script averages the atoms' charges, and gives any maximum of the density on a bond between two like atoms of a non-metal or metalloid to those atoms.", "The values leave out spin–orbit coupling.", "The remaining notes are on the crystal's structure and ground state.", "In our tests on five chlorides and bromides, the gap in r²SCAN with a U was up to 1.5 eV too narrow.", "r²SCAN+U+rVV10 can choose the wrong magnetic order, or give one to a crystal that really has none.", "With a U, an order of the d orbitals can distort a crystal far more than it really does."], "caution": "The crystal's structure or ground state is in some doubt; see the notes after the results.", "values": {"mean_charges_e": {"K": 0.87, "Pb": 1.34, "Mn": 1.63, "Cl": -0.64}, "charges_of_unlike_sites_e": {"Cl1": -0.61, "Cl2": -0.61, "Cl3": -0.7}, "mean_basin_volumes_Å3": {"K": 21.5, "Pb": 25.5, "Mn": 9.6, "Cl": 33.4}}, "structure": {"cell": {"a": 7.119, "b": 12.156, "c": 12.118, "beta": 92.53}, "sites": [["K", "4a", 0, 0, 0], ["Pb", "4e", 0, 0.3232, 0.25], ["Mn", "4e", 0, 0.667, 0.25], ["Cl", "8f", 0.1243, 0.4663, 0.8678], ["Cl", "8f", 0.1447, 0.1985, 0.8617], ["Cl", "8f", 0.2052, 0.1707, 0.3694]], "relaxed_in": "r²SCAN+U+rVV10 (U = 1.7 eV on Mn)", "starting_structure": "a calculated one from the Alexandria database"}, "ground_state": {"method": "r²SCAN+U+rVV10", "program": "our DFT code", "energy_above_hull_meV_per_atom": 72, "magnetic_order": "ferromagnetic", "kind_of_order_is_decided_in_this_method": false}, "notes_on_the_results": {"notes": ["The remaining notes are on the crystal's structure and ground state.", "The crystal's relaxation began in space group P-31c with 18 atoms in the primitive cell, and didn't keep that symmetry.", "The magnetic order is undecided, since the lowest states are too close to rank with confidence. The spins lie 7.0 Å or more apart and hardly couple, so they would be paramagnetic at all but the lowest temperatures.", "The gap depends on the order: in r²SCAN+U+rVV10 and on the same k-points, another state, with opposed spins and no net moment, has a gap that is 0.12 eV wider."]}, "run_times": {"this_property": ["Our DFT code, r²SCAN+U+rVV10 single point with Bader charges (18 atoms, 108 k-points, spin-polarised): 50 s on 16 vCPUs (AMD EPYC)."]}}